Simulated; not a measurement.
{"formula": "C6I2F4", "space_group": "P2_1/c", "property": "refractive index and optical absorption", "method": {"name": "r²SCAN+rVV10 by independent particles, moved to HSE06's gap, without excitons, local fields, phonons or spin–orbit coupling", "program": "dft", "known_error": "In our tests on three crystals of molecules or rare-gas atoms the refractive index was 6 to 9% too high, partly because their relaxed cells are denser than the measured ones."}, "notes": ["Local fields, which are strong in a molecule or a molecular ion, would lower the index most along its bonds, and can halve the birefringence. If p, d or f levels of I form a band edge, spin–orbit coupling mixes them, which can brighten a weak or forbidden transition, though not one that parity forbids, and can shrink the spread between polarisations.", "The onsets rest on HSE06's gap, which is too narrow in such crystals, and leave out excitons, which lower a real edge and so take back much of that error, or reverse it. In our two tests, that gap lay 0.3 and 0.4 eV above the measured edge of absorption.", "The remaining notes are on the crystal's structure and ground state.", "In a crystal of molecules, the gap in r²SCAN+rVV10 was typically 35 to 45% narrower than by G₀W₀ in our tests."], "structure": {"cell": {"a": 6.123, "b": 11.517, "c": 5.654, "beta": 95}, "sites": [["C", "4e", 0.08, 0.1013, 0.1056], ["C", "4e", 0.1156, 0.5555, 0.3282], ["C", "4e", 0.1937, 0.0465, 0.9358], ["I", "4e", 0.2818, 0.6359, 0.069], ["F", "4e", 0.1638, 0.1979, 0.2063], ["F", "4e", 0.3801, 0.0942, 0.877]], "relaxed_in": "r²SCAN+rVV10", "starting_structure": "a measured one from the Crystallography Open Database"}, "values": {"refractive_index_at_long_wavelengths": 1.86, "electronic_permittivity": 3.48, "refractive_index_at_589_nm": 1.92, "refractive_index_at_589_nm_by_polarisation": {"at 43° from a": 1.71, "along b": 1.91, "at 38° from c": 2.12}, "birefringence_at_long_wavelengths": 0.367, "birefringence_at_589_nm": 0.413, "abbe_number": 21, "onset_of_direct_absorption_at_1_per_μm_eV": 4.27, "onset_above_band_gap_eV": 0.24, "onset_of_direct_absorption_at_10_per_μm_eV": 4.68, "direct_absorption_at_589_nm_per_μm": 0, "efficiency_of_an_ideal_solar_cell_0.5_μm_thick_by_direct_absorption_percent": 0.0}, "ground_state": {"method": "r²SCAN+rVV10", "program": "dft", "energy_above_hull_meV_per_atom": 348, "magnetic_order": "none"}, "notes_on_the_results": {"notes": ["Every transition is moved up by 0.82 eV, which makes the least direct gap 4.03 eV, as in HSE06. That is also its band gap.", "The transition across r²SCAN+rVV10's least direct gap, at Γ, is forbidden or nearly so: its Kane energy 2|p|²/m is under 0.01 eV. The first transition at that point whose mean Kane energy is 1 eV or more lies 0.94 eV higher.", "Some polarisation reaches 1 per μm at 4.23 eV, and at 4.51 eV all of them do, a spread of 0.28 eV. The first polarisation lies along b and the last at 9° from a, 90° apart.", "Up to 11 eV, the mean ε₂, smoothed by 0.1 eV, has peaks of 7.6 at 5.1 eV, 3.6 at 6.0 eV and 6.9 at 8.9 eV."]}, "run_times": {"this_property": ["HSE06 single point with band energies (24 atoms, 18 k-points, bands at 7 k-points): 22 s on 16 vCPUs (AMD EPYC).", "r²SCAN+rVV10 single point with independent-particle optics (24 atoms, 48 k-points, 24-point k-mesh for the optics, 167 bands, k·p interpolation between the k-points): 41 s on 16 vCPUs (Intel Xeon).", "r²SCAN+rVV10 single point with independent-particle optics (24 atoms, 48 k-points, 1 k-point for the optics, 41 empty bands): 18 s on 16 vCPUs (AMD EPYC).", "Together these used 22 vCPU-minutes."]}}